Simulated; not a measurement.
{"formula": "Sn2TeS3", "space_group": "C2/m", "property": "band gap", "method": {"name": "HSE06, without phonons or spin–orbit coupling, but for the values that name the coupling", "program": "dft", "known_error": "In our tests on 150 semiconductors to which it gave 1 to 4 eV, HSE06 missed the measured gap by 0.3 eV on average, and was up to about 1 eV too narrow in ionic ones."}, "notes": ["HSE06's band edges were sought on its k-mesh, at points where the ground state's bands lie at or near their edges, and where its own levels pointed to a narrower gap. So a place that symmetry doesn't fix is usually taken from those bands, and is only rough.", "The change that spin–orbit coupling makes to the gap is from HSE06 made self-consistent with it.", "Coordinates of k are in the reciprocal axes of the conventional cell."], "caution": "The crystal's structure or ground state is in some doubt; see the notes after the results.", "structure": {"cell": {"a": 12.514, "b": 7.539, "c": 9.026, "beta": 133.59}, "sites": [["Sn", "4g", 0, 0.2456, 0], ["Sn", "4i", 0.2509, 0, 0.4963], ["Te", "4i", 0.4339, 0, 0.1658], ["S", "4i", 0.0287, 0, 0.8306], ["S", "8j", 0.2196, 0.2469, 0.6673]], "relaxed_in": "r²SCAN+rVV10", "starting_structure": "a calculated one from the Open Quantum Materials Database"}, "values": {"band_gap_eV": 1.06, "gap_type": "indirect", "valence_top_at": "zone-boundary point k = (0, 0, 0.5)", "conduction_bottom_at": "near k = (0.47, 0, −0.26)", "least_direct_gap_eV": 1.22, "least_direct_gap_at": "near k = (0.42, 0, −0.26)", "band_gap_with_spin_orbit_eV": 1.04, "least_direct_gap_with_spin_orbit_eV": 1.16}, "ground_state": {"method": "r²SCAN+rVV10", "program": "dft", "energy_above_hull_meV_per_atom": 40, "band_gap_eV": 0.67, "band_gap_with_spin_orbit_eV": 0.66, "magnetic_order": "none"}, "notes_on_the_results": {"notes": ["The remaining notes are on the crystal's structure and ground state.", "The crystal's relaxation moved far from the starting structure.", "The crystal's relaxation began in space group P-1 with 12 atoms in the primitive cell, and ended within 0.03 Å of the higher symmetry of space group C2/m."]}, "run_times": {"this_property": ["HSE06 single point with band energies (12 atoms, 4×4×4 k-mesh, bands at 4 k-points): 33 s on 32 vCPUs (AMD EPYC).", "HSE06 single point with band energies (12 atoms, 3×3×3 k-mesh, bands at 3 k-points): 17 s on 16 vCPUs (AMD EPYC).", "HSE06+SOC single point with band energies (12 atoms, 3×3×3 k-mesh, bands at 3 k-points): 2.3 min on 32 vCPUs (AMD EPYC).", "Together these used 95 vCPU-minutes."]}}